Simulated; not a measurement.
{"formula": "Y4MnGe8", "space_group": "Pmm2", "property": "electric field gradients and quadrupole couplings", "method": {"name": "r²SCAN", "program": "dft", "known_error": "In our tests on 74 crystals, none a known magnet or with a U, 83 quadrupole couplings lay typically 10% from the measured ones, but small ones can be far off, and in four salts with nearly degenerate d orbitals Fe's Mössbauer splittings were mostly 1.6 to 3 times too large."}, "notes": ["The gradients are for atoms at rest. Vzz is the tensor's principal value of largest size. A coupling is the size of eQVzz/h, for the isotope's tabulated quadrupole moment Q (Stone, IAEA, INDC(NDS)-0833, 2021). A site's number counts its element's sites in the structure's order.", "The gradients are those of the magnetic state, whose order, uneven filling of the orbitals or slight distortion can give a site a gradient or an asymmetry that the structure's symmetry forbids. Where it makes a site's atoms differ, the largest is given. An NQR line leaves out the hyperfine field of that order, which would split it.", "The remaining notes are on the crystal's structure and ground state.", "r²SCAN can give a metal moments that are too large, or that the real one lacks, and can choose the wrong order."], "caution": "Some of these results are doubtful; see the notes after them.", "values": {"sites": {"Y1": {"Vzz_1e21_V_per_m2": -2.95, "asymmetry": 0.15}, "Y2": {"Vzz_1e21_V_per_m2": -1.64, "asymmetry": 0.1}, "Y3": {"Vzz_1e21_V_per_m2": -1.62, "asymmetry": 0.04}, "Y4": {"Vzz_1e21_V_per_m2": 3.47, "asymmetry": 0.75}, "Mn": {"Vzz_1e21_V_per_m2": -1.33, "asymmetry": 0.8, "Vzz_axis": "along b", "isotope": "55Mn", "quadrupole_coupling_size_MHz": 10.6, "highest_NQR_line_MHz": 2.9}, "Ge1": {"Vzz_1e21_V_per_m2": -15.8, "asymmetry": 0.07, "isotope": "73Ge", "quadrupole_coupling_size_MHz": 74.8, "highest_NQR_line_MHz": 12.5}, "Ge2": {"Vzz_1e21_V_per_m2": 4.67, "asymmetry": 0.69, "isotope": "73Ge", "quadrupole_coupling_size_MHz": 22.1, "highest_NQR_line_MHz": 3.54}, "Ge3": {"Vzz_1e21_V_per_m2": -10.2, "asymmetry": 0.66, "isotope": "73Ge", "quadrupole_coupling_size_MHz": 48.3, "highest_NQR_line_MHz": 7.76}, "Ge4": {"Vzz_1e21_V_per_m2": 15.1, "asymmetry": 0.8, "isotope": "73Ge", "quadrupole_coupling_size_MHz": 71.5, "highest_NQR_line_MHz": 11.3}, "Ge5": {"Vzz_1e21_V_per_m2": -13.2, "asymmetry": 0.32, "isotope": "73Ge", "quadrupole_coupling_size_MHz": 62.4, "highest_NQR_line_MHz": 10.3}, "Ge6": {"Vzz_1e21_V_per_m2": 16.7, "asymmetry": 0.46, "isotope": "73Ge", "quadrupole_coupling_size_MHz": 78.9, "highest_NQR_line_MHz": 12.9}, "Ge7": {"Vzz_1e21_V_per_m2": -8.56, "asymmetry": 0.6, "isotope": "73Ge", "quadrupole_coupling_size_MHz": 40.6, "highest_NQR_line_MHz": 6.56}, "Ge8": {"Vzz_1e21_V_per_m2": -16.7, "asymmetry": 0.08, "isotope": "73Ge", "quadrupole_coupling_size_MHz": 79.2, "highest_NQR_line_MHz": 13.2}}}, "structure": {"cell": {"a": 3.961, "b": 4.12, "c": 16.55}, "sites": [["Y", "1a", 0, 0, 0], ["Y", "1b", 0, 0.5, 0.4901], ["Y", "1c", 0.5, 0, 0.2082], ["Y", "1d", 0.5, 0.5, 0.7027], ["Mn", "1a", 0, 0, 0.7828], ["Ge", "1a", 0, 0, 0.354], ["Ge", "1a", 0, 0, 0.6365], ["Ge", "1b", 0, 0.5, 0.1551], ["Ge", "1b", 0, 0.5, 0.8635], ["Ge", "1c", 0.5, 0, 0.5405], ["Ge", "1c", 0.5, 0, 0.8673], ["Ge", "1d", 0.5, 0.5, 0.0583], ["Ge", "1d", 0.5, 0.5, 0.3446]], "relaxed_in": "r²SCAN", "starting_structure": "a calculated one from the Alexandria database"}, "ground_state": {"method": "r²SCAN", "program": "dft", "energy_above_hull_meV_per_atom": 55, "magnetic_order": "antiferromagnetic"}, "notes_on_the_results": {"notes": ["At Mn, a coarser mesh of k-points changes the gradient by 8%.", "By Löwdin's projections, Mn's d orbitals hold 5.73 electrons, and dxy + dx²−y² − (dxz + dyz)/2 − dz² is −0.11, with z along the axis of Vzz. These counts move charge from anions to cations, so they compare only between sites with like neighbours, and to about 0.03 electron. A positive imbalance makes Vzz more positive, but uneven p orbitals, which aren't counted, often outweigh it.", "At Y1, Y2, Y3, Y4, Ge1, Ge2, Ge3, Ge4, Ge5, Ge6, Ge7 and Ge8, a coarser mesh of k-points may change the gradient by up to a quarter, or by 0.04 × 10²¹ V/m² where it is small.", "Where the asymmetry is near 1, Vzz's sign and axis say little."]}, "run_times": {"this_property": ["r²SCAN single point with electric field gradients, 2 runs (26 atoms, spin-polarised): 58 s (96 k-points) and 2.0 min (200 k-points) on 16 vCPUs (AMD EPYC).", "r²SCAN single point (26 atoms, 180 k-points, spin-polarised): 94 s on 16 vCPUs (AMD EPYC).", "Together these used 72 vCPU-minutes."]}}